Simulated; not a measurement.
{"formula": "YCuSe2", "space_group": "P2/m", "property": "point defect", "of": {"defect": "Br on Se's site", "site": ["Se", "2m", 0.2532, 0, 0.6718]}, "method": {"name": "r²SCAN supercell at one k-point, searched from several starting structures in PBEsol, corrected for its size, and set against HSE06's band edges", "program": "VASP 6.6.1, with our DFT code for the band edges and the permittivity, and pydefect 0.10.1 for the correction"}, "notes": ["Charges from +1 to −1 were calculated, in a supercell of 48 atoms whose images lie 9.5 Å apart. There, at one mean-value k-point, away from Γ, VASP relaxed eleven defect structures with PBEsol, and then, with r²SCAN, the best at each charge that the defect held. A relaxation stops, often at its first step in the second functional, once it is predicted to gain under 4 meV more in the first or 8 meV in the second, and that gain is counted. One that runs out of steps may have up to 50 meV left. The size correction (after Kumagai and Oba) uses a static permittivity of 11.6 to 17.1 by axis. Of two sites it is on the one that is lowest at a charge of +1, by 0.03 eV in PBEsol. Its other charges were started only there, and on another site its levels may differ.", "Only the nearest neighbours are listed, so longer bonds may be left out.", "The remaining notes are on the crystal's structure and ground state.", "r²SCAN puts Cu's and Ag's filled d levels too high, so such a compound's gap is typically 0.6 to 1.1 eV too narrow, and can close."], "caution": "Some of these results are doubtful; see the notes after them.", "values": {"host_band_gap_eV": 1.61, "stable_charges": [1, 0], "further_charges_may_be_stable": true, "transition_levels": [{"charges": "+1/0", "above_valence_band_eV": 1.58, "below_conduction_band_eV": 0.02, "kind": "shallow donor"}], "formation_energy_with_fermi_level_at_valence_band_top_eV": {"+1": 0.13, "0": 1.71}, "formation_energy_with_fermi_level_in_mid_gap_eV": 0.93, "growth_for_these_energies": {"favours_the_defect": "most", "chemical_potentials_from_elements_at_0_K_eV": {"Br": -1.31, "Se": -0.48}, "in_equilibrium_with": ["the phases into which the crystal would decompose, in its place", "elemental Cu", "solid Cu₃Se₂ from the Materials Project", "solid Y₂Se₃ from the Materials Project", "solid YSeBr from Alexandria"]}}, "structure": {"cell": {"a": 6.448, "b": 4.07, "c": 7.048, "beta": 91.22}, "sites": [["Y", "1a", 0, 0, 0], ["Y", "1f", 0, 0.5, 0.5], ["Cu", "2m", 0.3663, 0, 0.3397], ["Se", "2m", 0.2532, 0, 0.6718], ["Se", "2n", 0.2557, 0.5, 0.1711]], "relaxed_in": "r²SCAN", "starting_structure": "a calculated one from the Alexandria database"}, "ground_state": {"method": "r²SCAN", "program": "our DFT code", "energy_above_hull_meV_per_atom": 7, "magnetic_order": "none"}, "notes_on_the_results": {"notes": ["Aligned by the mean electrostatic potential, HSE06's valence-band top lies 0.48 eV below r²SCAN's, and its conduction-band bottom 0.07 eV above r²SCAN's, whose gap is 1.05 eV with the supercell's settings. Unless it is said below, a deep level stays put while those edges move, so its depth changes by that edge's shift.", "The level (+1/0) is shallow: no deeper state of its electron was found by a search that began in PBEsol, and a hydrogen-like model with a calculated band mass of 0.39 free-electron masses binds it by roughly 0.024 eV.", "At a charge of +1, it has 2 Cu at 2.76 to 3.31 Å and 3 Y at 2.94 to 2.97 Å, where Se had 2 Cu at 2.46 Å and 3 Y at 2.86 Å, and one Cu atom has moved 0.8 Å away from the defect's site.", "These energies put the crystal 7 meV per atom above its competing phases of other formulas, which is within the functional's error, so it is taken as level with them, which narrows the chemical potentials' range or fixes them.", "At a charge of −1 the extra electrons spread widely from each of the search's usual starting structures that settled in PBEsol, whose conduction band lies too low. So four distorted starting structures were relaxed again at a k-point where that band lies 0.40 eV higher. The lowest structure that kept those electrons localised gave no such state back at the usual k-point, with its atoms held. A DX centre isn't ruled out.", "Br₂ is taken as no richer than at 1000 K and 1 bar, and all else is at 0 K. The supercell's shape and volume were held, and the strain around this Br reaches its images, so the formation energies may be too high or too low.", "Another form of this crystal is 4 meV per atom lower, so this one may be unstable to a distortion that this supercell can't hold."], "on_the_method": {"known_error": "Twenty donors' levels were 0.15 eV from measured ones on average, but the seven deeper than 0.1 eV were 0.4 off and the worst 1.4; formation energies were 0.5 eV off for Schottky and Frenkel pairs, nearly all in halides, and a like calculation of neutral oxygen vacancies was 0.8 eV off."}}, "run_times": {"this_property": ["Our DFT code, r²SCAN single point (8 atoms, 48 k-points): 9 s on 4 vCPUs (Intel Xeon).", "Our DFT code, HSE06 single point with band energies (8 atoms, 105 k-points, bands at 3 k-points): 3.4 min on 16 vCPUs (Intel Xeon).", "Our DFT code, r²SCAN single point with band energies (8 atoms, 96 k-points, bands at 4 k-points): 24 s on 4 vCPUs (Intel Xeon).", "Our DFT code, r²SCAN DFPT Γ-point phonons, permittivity and Born charges with their ground state (8 atoms, 128 k-points, 432-point k-mesh for the density and further k-points of its own for the field's response): 4.1 min on 16 vCPUs (Intel Xeon).", "pydefect, finite-size charge corrections, 11 runs: 2 to 3 s each on 4 vCPUs (AMD EPYC), summing to 30 s.", "Its runs, timed or not, include those on the perfect crystal, and any on an element, but not those behind its hull of competing phases."]}}